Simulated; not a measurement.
{"series": "Single impacts of Ar at 50 eV on bare TiN(100), at 30° from the normal", "what_changes": "the aim, and with it the azimuth", "about": "These values are gathered from the members' own records, and the series may have further members that aren't given here. A pair of members is compared in the methods that have both. The methods disagree on it if two put it in opposite orders, each by more than any stated margin, and it's otherwise too close to tell if one is within that margin. Signs are counted likewise. A percentage is null where the mean size is within the margin. Agreement between methods doesn't show that they're right.", "quantities": [{"quantity": "the share of its energy that the projectile takes away, in %", "methods_and_checks": ["Each value is from one trajectory of a neutral atom into a slab at rest, by Born–Oppenheimer dynamics in VASP in the functional that is named. It hasn't been checked against measurements. The periodic cells are small, which can change what leaves and the damage. Such cells were tested against much larger ones with Ar, on a learned potential. Where either cell lost an atom off its top, both lost as many in about 70%. The counts of broken bonds differed by 28% of their mean. Bonds are judged by distance."], "members": [{"member": "point 1 of an evenly scattered sequence", "note": "In r²SCAN: The Ar is reflected, and keeps 5.14 eV (10.3% of its energy). Nothing else leaves within 431 fs. Once relaxed, atoms of the slab that have moved by over 1 Å: 2 N (the deepest began level with the host's top), of which 1 took a like atom's place. The furthest move is 2.95 Å. Bonds between its remaining atoms that are broken: 6 Ti–N. New ones: 3 Ti–N (2.04 to 2.23 Å).", "r²SCAN": 10.3}, {"member": "point 2 of an evenly scattered sequence", "note": "In r²SCAN: The Ar is reflected, and keeps 6.86 eV (13.7% of its energy). Nothing else leaves within 537 fs. No bond is left broken or new.", "r²SCAN": 13.7}]}, {"quantity": "the projectile's greatest depth beneath the host's highest atom, in Å", "methods_and_checks": ["Each value is from one trajectory of a neutral atom into a slab at rest, by Born–Oppenheimer dynamics in VASP in the functional that is named. It hasn't been checked against measurements."], "members": [{"member": "point 1 of an evenly scattered sequence", "r²SCAN": 0.23}, {"member": "point 2 of an evenly scattered sequence", "r²SCAN": -0.26}]}, {"quantity": "the greatest kinetic energy of any of the slab's atoms, in eV", "methods_and_checks": ["Each value is from one trajectory of a neutral atom into a slab at rest, by Born–Oppenheimer dynamics in VASP in the functional that is named. It hasn't been checked against measurements."], "members": [{"member": "point 1 of an evenly scattered sequence", "r²SCAN": 18.18}, {"member": "point 2 of an evenly scattered sequence", "r²SCAN": 8.46}]}, {"quantity": "the potential energy at the step with the greatest force on the projectile, in eV", "methods_and_checks": ["Single points in VASP on structures from one r²SCAN trajectory for each member, counted from the slab at rest and the projectile far away. All the methods share those structures, and what an impact leaves is partly chance, so their agreement doesn't make a jump between members a trend. No such energy has been checked against a measurement."], "members": [{"member": "point 1 of an evenly scattered sequence", "r²SCAN": 18.48, "r²SCAN+rVV10": 18.25, "PBEsol": 17.25, "RPBE": 19.01}, {"member": "point 2 of an evenly scattered sequence", "r²SCAN": 18.71, "r²SCAN+rVV10": 18.49, "PBEsol": 17.49, "RPBE": 19.34}], "agreement": {"margin": 0.2, "all methods": {"on_each_member's_sign": {"agree": 2, "disagree": 0}, "on_each_pair's_order": {"agree": 1, "disagree": 0}}, "r²SCAN+rVV10 against r²SCAN": {"on_each_member's_sign": {"agree": 2, "disagree": 0}, "on_each_pair's_order": {"agree": 1, "disagree": 0}, "mean_difference": -0.225, "mean_absolute_difference_as_percent_of_the_mean_size": 1.2, "mean_absolute_difference_in_changes_between_members_as_percent_of_their_mean_size": 4.3}, "PBEsol against r²SCAN": {"on_each_member's_sign": {"agree": 2, "disagree": 0}, "on_each_pair's_order": {"agree": 1, "disagree": 0}, "mean_difference": -1.23, "mean_absolute_difference_as_percent_of_the_mean_size": 6.6, "mean_absolute_difference_in_changes_between_members_as_percent_of_their_mean_size": 4.3}, "RPBE against r²SCAN": {"on_each_member's_sign": {"agree": 2, "disagree": 0}, "on_each_pair's_order": {"agree": 1, "disagree": 0}, "mean_difference": 0.58, "mean_absolute_difference_as_percent_of_the_mean_size": 3.1, "mean_absolute_difference_in_changes_between_members_as_percent_of_their_mean_size": 43.5}}}]}